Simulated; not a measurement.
{"formula": "NbSi2", "space_group": "P6_222", "property": "optical response and colour of a metal", "method": {"name": "r²SCAN", "program": "dft", "known_error": "In our tests on 21 metals, its reflectance near 633 nm missed the measured one by 4 percentage points in the median, but by 19 to 28 in copper, TiN and AuAl₂, and in an earlier test by 38 in VN."}, "notes": ["The spectrum is that of independent particles, without local fields or spin–orbit coupling. The free electrons' damping isn't calculated, but taken as 0.1 eV. The transitions between bands are smeared by 0.1 eV, and their lifetimes, which would smooth peaks and dips, are left out.", "A reflectance is a flat surface's at normal incidence, and the colour is that of its mirror reflection in daylight. They and ε are means over polarisations. The film is free-standing and has that mean ε, and the sunlight is AM1.5G. The sphere is far smaller than the wavelength, and a value for a range is a mean over photon energy.", "The lowest plasmon is taken as the first energy at which ε₁ rises through zero with an ε₂ under 2, or under 5 if that zero is sharp. The strongest peak of energy loss can lie far higher. Over 8 eV ε₁ often grazes zero, so the plasmon can be many eV wide, and another zero could have counted. Its energy hasn't been tested against measurement."], "structure": {"cell": {"a": 4.796, "c": 6.579}, "sites": [["Nb", "3c", 0.5, 0, 0], ["Si", "6i", 0.1584, 0.3168, 0]], "relaxed_in": "r²SCAN", "starting_structure": "a measured one from the Crystallography Open Database"}, "values": {"unscreened_plasma_energy_of_free_electrons_eV": 3.44, "least_unscreened_plasma_energy_over_polarisations_eV": 3.1, "polarisation_of_plasmon_and_onset": "along c", "lowest_plasmon_eV": 20.62, "interband_onset_eV": null, "reflectance_percent": {"450 nm": 53, "550 nm": 52, "633 nm": 48, "650 nm": 47}, "permittivity_at_633_nm": {"ε1": 21, "ε2": 17}, "interband_ε2": {"0.5 eV": 37, "0.75 eV": 11, "1 eV": 11, "1.25 eV": 13, "1.5 eV": 17, "2 eV": 17, "3 eV": 21, "5 eV": 19}, "colour_CIELAB": {"L*": 77, "a*": -3, "b*": -1, "C*": 3}, "sunlight_absorbed_by_an_opaque_piece_percent": 50, "daylight_through_a_10_nm_film_percent": 17, "width_of_hyperbolic_range_eV": 0.0, "absorption_of_a_small_sphere_in_water_um2_per_um3": {"400 to 700 nm": 7.0, "700 to 1350 nm": 3.1}, "mean_interband_ε2_from_800_to_2500_nm": 15}, "measured": ["Measured: plasma energy 2.3 eV (Drude fit to optical constants).", "Measured: plasma energy 2.3 eV (optical)."], "ground_state": {"method": "r²SCAN", "program": "dft", "energy_above_hull_meV_per_atom": 0, "magnetic_order": "none"}, "notes_on_the_results": {"notes": ["The free electrons' plasma energy is 3.44 eV (3.1 across c and 4.0 along c). The plasmon is given for light polarised along c, where the crystal conducts best. That polarisation's ε₁ first rises through zero at 0.82 eV, but with an ε₂ of 12 that is too damped to count as a plasmon. The lowest zero that is sharp, or has little loss, is the plasmon at 20.62 eV.", "Up to 8 eV, the mean ε₂ of the transitions between bands has local peaks of 28 at 2.5 eV and 23 at 5.5 eV. For light polarised along c, the ε₂ of the transitions between bands is already over 1 at 0.3 eV, the lowest energy that is looked at, so no onset is given. A clear window, in which it stays under 1 just above the plasmon, is looked for only where the plasmon lies under 5 eV.", "At 633 nm, depending on the polarisation, it reflects 49% across c and 46% along c, a contrast of 3 points.", "Between 0.5 and 5 eV, a small sphere of it in water absorbs with its most prominent peak at 0.77 eV, where its cross-section for each volume is 5.6 μm² per μm³ and ε is −3.3 + 14i for the polarisation that absorbs most. By 5 eV that cross-section has risen further, to 25. The sphere's plasmon needs ε₁ near −3.5 and a small ε₂.", "From 4.81 eV to 5.52 eV, ε₁ is negative for one polarisation and positive for another, and that is the widest of several such stretches. But to count as hyperbolic it has to be larger in size than ε₂ in both, and no such range is 0.05 eV wide. Within that stretch it comes nearest at 5.41 eV, where ε is 3.3 + 22i across c and −3.1 + 21i along c."]}, "run_times": {"this_property": ["r²SCAN single point with independent-particle optics (9 atoms, 567 k-points, 56 empty bands): 40 min on 4 vCPUs (Intel Xeon)."]}}